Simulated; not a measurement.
{"formula": "BaHfCuAs3", "space_group": "Cmcm", "property": "optical response and colour of a metal", "method": {"name": "r²SCAN", "program": "dft", "known_error": "In our tests on 21 metals, its reflectance near 633 nm missed the measured one by 4 percentage points in the median, but by 19 to 28 in copper, TiN and AuAl₂, and in an earlier test by 38 in VN."}, "notes": ["The spectrum is that of independent particles, without local fields or spin–orbit coupling. The free electrons' damping isn't calculated, but taken as 0.1 eV. The transitions between bands are smeared by 0.1 eV, and their lifetimes, which would smooth peaks and dips, are left out.", "A reflectance is a flat surface's at normal incidence, and the colour is that of its mirror reflection in daylight. They and ε are means over polarisations. The film is free-standing and has that mean ε, and the sunlight is AM1.5G. The sphere is far smaller than the wavelength, and a value for a range is a mean over photon energy. The dip is the lowest clear local minimum from 390 to 750 nm, and its place is only rough.", "The lowest plasmon is taken as the first energy at which ε₁ rises through zero with an ε₂ under 2, or under 5 if that zero is sharp. The strongest peak of energy loss can lie far higher. Over 8 eV ε₁ often grazes zero, so the plasmon can be many eV wide, and another zero could have counted. Its energy hasn't been tested against measurement."], "values": {"unscreened_plasma_energy_of_free_electrons_eV": 2.03, "least_unscreened_plasma_energy_over_polarisations_eV": 0.84, "polarisation_of_plasmon_and_onset": "along c", "lowest_plasmon_eV": 13.15, "interband_onset_eV": null, "reflectance_percent": {"450 nm": 37, "550 nm": 35, "633 nm": 39, "650 nm": 40}, "permittivity_at_633_nm": {"ε1": 5.5, "ε2": 8.9}, "dip_in_reflectance": {"wavelength_nm": 540, "reflectance_percent": 35}, "interband_ε2": {"0.5 eV": 4.9, "0.75 eV": 7.4, "1 eV": 9.5, "1.25 eV": 17, "1.5 eV": 19, "2 eV": 8.6, "3 eV": 12, "5 eV": 8.5}, "colour_CIELAB": {"L*": 66, "a*": 3, "b*": -2, "C*": 4}, "sunlight_absorbed_by_an_opaque_piece_percent": 59, "daylight_through_a_10_nm_film_percent": 43, "width_of_hyperbolic_range_eV": 0.03, "absorption_of_a_small_sphere_in_water_um2_per_um3": {"400 to 700 nm": 12, "700 to 1350 nm": 4.1}, "mean_interband_ε2_from_800_to_2500_nm": 12}, "structure": {"cell": {"a": 4.142, "b": 15.726, "c": 8.859}, "sites": [["Ba", "4c", 0, 0.2475, 0.25], ["Hf", "4a", 0, 0, 0], ["Cu", "4c", 0, 0.4791, 0.25], ["As", "4c", 0, 0.9019, 0.25], ["As", "8f", 0, 0.3918, 0.598]], "relaxed_in": "r²SCAN", "starting_structure": "a calculated one from the Alexandria database"}, "ground_state": {"method": "r²SCAN", "program": "dft", "energy_above_hull_meV_per_atom": 20, "magnetic_order": "none"}, "notes_on_the_results": {"notes": ["The free electrons' plasma energy is 2.03 eV (2.4 along a, 0.8 along b and 2.5 along c). The plasmon is given for light polarised along c, where the crystal conducts best. That polarisation's ε₁ first rises through zero at 0.45 eV, but with an ε₂ of 12 that is too damped to count as a plasmon. The lowest zero that is sharp, or has little loss, is the plasmon at 13.15 eV.", "Up to 8 eV, the mean ε₂ of the transitions between bands has local peaks of 20 at 1.4 eV and 13 at 3.2 eV. For light polarised along c, the ε₂ of the transitions between bands is already over 1 at 0.3 eV, the lowest energy that is looked at, so no onset is given. A clear window, in which it stays under 1 just above the plasmon, is looked for only where the plasmon lies under 5 eV.", "At 633 nm, by axis, ε is 5.0 + 8.2i along a, 13 + 6.8i along b and −1.7 + 12i along c. Depending on the polarisation, it reflects 32% along a, 36% along b and 48% along c, a contrast of 16 points.", "The absorption of a small sphere of it in water has no strong, clear peak between 0.5 and 5 eV, but rises to 52 μm² per μm³ by 5 eV. The sphere's plasmon needs ε₁ near −3.5 and a small ε₂.", "From 3.72 eV to 5.65 eV, ε₁ is negative for one polarisation and positive for another, and that is the widest of several such stretches. But to count as hyperbolic it has to be larger in size than ε₂ in both, and no such range is 0.05 eV wide. Within that stretch it comes nearest at 4.54 eV, where ε is 2.6 + 10i along a, 3.0 + 11i along b and −2.3 + 8.0i along c."]}, "run_times": {"this_property": ["r²SCAN single point with independent-particle optics (12 atoms, 270 k-points, 202 bands, k·p interpolation between the k-points): 7.5 min on 4 vCPUs (Intel Xeon)."]}}